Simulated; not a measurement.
{"property": "formation energy and charge levels of a defect in a 2D semiconductor or insulator", "host": "monolayer MoS₂ (2H)", "formula": "MoS2", "defect": "Al on a site of Mo", "symbol": "Al_Mo", "series": ["Atoms on a site of Mo, in monolayer MoS₂, with what is put in changing", "Monolayers with Al on the site of a cation, with the host changing"], "method": "Plane-wave PAW DFT in our DFT code, on a free-standing monolayer that repeats only in its plane, with no symmetry and no vibrations. r²SCAN+rVV10 made 69 rough relaxations in a cell of 48 sites at one k-point, from different sites, remade bonds, random moves and net spins, and from the lowest neutral shapes among 120 relaxations in the learned potential PET-MAD and in another. r²SCAN+rVV10 relaxed the lowest few at each charge in the main cell of 108 sites at Γ, and HSE06, which has no dispersion here, relaxed the lowest few of those, and each charge's shape at the next. r²SCAN+rVV10 also tried HSE06's lowest. rev-vdW-DF2 relaxed only r²SCAN+rVV10's lowest, or failing that HSE06's. Each of these three functionals has its own lattice, which is held. Forces were brought under 0.025 eV/Å. The charges from −2 to +2 were tried. The screened hybrid is a single point on HSE06's structure. It is r²SCAN with a share of exact exchange that follows the sheet's calculated screening, from 6% at short range to 100% at long range. Spin–orbit coupling is only in the values that name it, which are single points with any moment along the normal. Each listed charge's lowest state in the main cell was tested by our DFT code's search for lower electronic states. A charged cell is corrected to a lone defect by our own form of the dielectric-slab correction (after Komsa and others, Phys. Rev. X 4, 031044), with r²SCAN+rVV10's static polarisabilities and the far atoms' potentials. The large cell has 243 sites.", "lab_check_and_known_error": "This kind missed its lab check for levels, sites and ionisation energies, and passed it for the type of doping. The levels were measured by tunnelling in Mo and W dichalcogenides on substrates, while these sheets are free, and are themselves uncertain by 0.1 to 0.35 eV. With spin–orbit shifts added, HSE06's one-electron levels missed 21 measured depths by 0.30 eV on average (14% of the gap, against a mark of 10%), mostly by being shallower, and ordered 87% of clearly different pairs rightly. Its charge transition levels missed 12 by 0.29 eV (15%), the screened hybrid's by 0.27 (14%), and both ordered only 55% rightly. HSE06 had the measured type of doping in 24 of 26 cases, and the site, shape or spin in 10 of 14, some of them measured on thicker crystals, and two hosts' ionisation energies missed by 3% on average. Before doubtful measurements were set aside those were 25 of 29, 10 of 15 and, for three hosts, 6%. No formation energy was checked against a measurement. In r²SCAN+rVV10, and mostly in Mo and W dichalcogenides, a cell about twice as large moved formation energies and levels by 0.02 eV on average (under 1% of the mean energy or gap), though a shallow carrier's can move by 0.2. In that functional VASP repeated 49 formation energies to 0.02 eV on average (0.7% of their mean size), and 99 levels to under 0.01 eV (0.3% of the gap). In 59 cases from across this kind, a search with three times the starts found an HSE06 state that was over 0.1 eV lower (4% of a typical gap) at 10 of 195 charges, by up to 0.85 eV, though at none in a Mo or W dichalcogenide.", "definitions": "A defect counts as named while its guests stay near their sites and no other atom leaves its own by most of a bond. Other defects of the same atoms, such as swaps, weren't searched in full. Charge transition levels are thermodynamic, between the lowest shapes and spins found at each charge, and include the weakly screened energy of charging a sheet in vacuum. Of the band gaps, only the screened hybrid's and G₀W₀'s have that energy too, so a level just beyond another method's edge (a negative depth) can be inside a free sheet's gap. The screened hybrid's depths can be a few tenths of an eV too large, as its gap is mostly wider than G₀W₀'s and lacks spin–orbit coupling. A substrate or a dielectric would narrow the gap, and make donors and acceptors shallower. A carrier spreads over the cell if its mean weight on the outer half of the atoms is over 60% of that on all. A charge that is only such a carrier isn't counted, and a method that doesn't hold a charge has no value for its levels. A defect that is positive at mid-gap acts as a donor, and one that is negative as an acceptor, while a neutral one may still be a deep trap. There two charges are given where a level lies within 0.1 eV, and a neutral defect's spread carrier counts as given up. The screening length is 2π times the in-plane polarisability. One-electron levels are Kohn–Sham eigenvalues above that method's valence band, aligned by the far atoms with no charge correction. They're among the ten bands on either side of the last filled one, less those that spread over the cell. Without spin or spin–orbit coupling each holds two electrons. HSE06's solid reservoirs have r²SCAN+rVV10's cells, which are scaled to its own minimum unless they hold layers, chains or molecules. In a limit that is rich in one of the host's elements, the monolayer sets the other's, and no further compound is considered. A method in which the monolayer is unstable against its elements has no such limits. Heights count from the bent sheet, and nearest atoms are in Å from the defect's middle, with z along the normal. Moments are Hirshfeld's. A small v is a vacancy.", "notes": ["Al_Mo(+1) has another spin within 0.05 eV in HSE06, so its spin is undecided.", "Al_Mo(0) has another spin within 0.05 eV in HSE06, so its spin is undecided.", "Al_Mo(-1) is counted, in r²SCAN+rVV10 and the runs that start from it, with a net spin of 0 μB.", "Al_Mo(-1) has another spin within 0.05 eV in HSE06, so its spin is undecided.", "In r²SCAN+rVV10 the level to the charge +2 lies well inside the valence band, and isn't listed.", "In HSE06 the charge +1 is stable over less than 0.15 eV, which is within the method's error.", "In HSE06 the charge -2 is stable over less than 0.15 eV, which is within the method's error."], "host_values": {"lattice_constants_Å": {"HSE06": [3.15], "r²SCAN+rVV10": [3.172], "rev-vdW-DF2": [3.17]}, "bonds_in_HSE06_Å": {"Mo–S": [2.39]}, "band_gap_eV": {"HSE06": 2.22, "screened hybrid": 2.75, "r²SCAN+rVV10": 1.77, "rev-vdW-DF2": 1.73, "r²SCAN+rVV10 with spin–orbit coupling": 1.73, "G₀W₀ from r²SCAN, on HSE06's structure": 2.49}, "valence_band_from_the_vacuum_eV": {"HSE06": -6.38, "screened hybrid": -6.66, "r²SCAN+rVV10": -6.16, "rev-vdW-DF2": -6.16, "r²SCAN+rVV10 with spin–orbit coupling": -6.12}, "static_screening_length_in_r²SCAN+rVV10_Å": 42.2, "formation_energy_eV_per_formula_unit": {"HSE06": -2.92, "r²SCAN+rVV10": -2.78, "rev-vdW-DF2": -2.68}}, "formation_energy_when_neutral_eV": {"from fcc Al and bcc Mo": {"HSE06": 3.44, "r²SCAN+rVV10": 3.18, "rev-vdW-DF2": 3.29, "r²SCAN+rVV10 in the large cell": 3.2}, "on the two limits": "They are lower bounds, since a guest's own compounds with the host's elements may form first, which can raise them by several eV.", "Mo-rich, with Al from fcc Al": {"HSE06": 3.44, "r²SCAN+rVV10": 3.18, "rev-vdW-DF2": 3.29}, "S-rich, with Al from fcc Al": {"HSE06": 0.51, "r²SCAN+rVV10": 0.4, "rev-vdW-DF2": 0.62}}, "charge_with_the_Fermi_level_at_mid_gap": {"HSE06": "0", "screened hybrid": "0", "r²SCAN+rVV10": "0", "rev-vdW-DF2": "0 or -1"}, "charges_stable_within_the_gap": {"HSE06": [1, 0, -1, -2], "screened hybrid": [1, 0, -1, -2]}, "charge_transition_levels": [{"transition": "(+1/0)", "from_the_vacuum_eV": {"HSE06": -6.34, "screened hybrid": -6.32, "r²SCAN+rVV10": -6.29, "rev-vdW-DF2": -6.23, "r²SCAN+rVV10 with spin–orbit coupling": -6.28, "r²SCAN+rVV10 in the large cell": -6.3}, "above_the_valence_band_eV": {"HSE06": 0.04, "screened hybrid": 0.33, "r²SCAN+rVV10": -0.13, "rev-vdW-DF2": -0.07, "r²SCAN+rVV10 with spin–orbit coupling": -0.16, "r²SCAN+rVV10 in the large cell": -0.14}, "below_the_conduction_band_eV": {"HSE06": 2.18, "screened hybrid": 2.42, "r²SCAN+rVV10": 1.9, "rev-vdW-DF2": 1.8, "r²SCAN+rVV10 with spin–orbit coupling": 1.89, "r²SCAN+rVV10 in the large cell": 1.91}}, {"transition": "(0/-1)", "caution": "Some of these results are doubtful; see the notes after them.", "from_the_vacuum_eV": {"HSE06": -5.11, "screened hybrid": -5.11, "r²SCAN+rVV10": -5.13, "rev-vdW-DF2": -5.21, "r²SCAN+rVV10 with spin–orbit coupling": -5.13, "r²SCAN+rVV10 in the large cell": -5.15}, "above_the_valence_band_eV": {"HSE06": 1.26, "screened hybrid": 1.55, "r²SCAN+rVV10": 1.03, "rev-vdW-DF2": 0.95, "r²SCAN+rVV10 with spin–orbit coupling": 1.0, "r²SCAN+rVV10 in the large cell": 1.01}, "below_the_conduction_band_eV": {"HSE06": 0.96, "screened hybrid": 1.2, "r²SCAN+rVV10": 0.73, "rev-vdW-DF2": 0.78, "r²SCAN+rVV10 with spin–orbit coupling": 0.73, "r²SCAN+rVV10 in the large cell": 0.76}, "notes_on_the_results": {"caution": ["At the charge -1, r²SCAN+rVV10 has another shape or spin than HSE06, and rev-vdW-DF2 starts from that."]}}, {"transition": "(-1/-2)", "caution": "Some of these results are doubtful; see the notes after them.", "from_the_vacuum_eV": {"HSE06": -4.2, "screened hybrid": -4.19, "r²SCAN+rVV10": -4.21, "rev-vdW-DF2": -4.31, "r²SCAN+rVV10 with spin–orbit coupling": -4.21, "r²SCAN+rVV10 in the large cell": -4.24}, "above_the_valence_band_eV": {"HSE06": 2.18, "screened hybrid": 2.47, "r²SCAN+rVV10": 1.95, "rev-vdW-DF2": 1.85, "r²SCAN+rVV10 with spin–orbit coupling": 1.91, "r²SCAN+rVV10 in the large cell": 1.92}, "below_the_conduction_band_eV": {"HSE06": 0.05, "screened hybrid": 0.29, "r²SCAN+rVV10": -0.18, "rev-vdW-DF2": -0.13, "r²SCAN+rVV10 with spin–orbit coupling": -0.18, "r²SCAN+rVV10 in the large cell": -0.15}, "notes_on_the_results": {"caution": ["At the charge -1, r²SCAN+rVV10 has another shape or spin than HSE06, and rev-vdW-DF2 starts from that."]}}], "agreement_of_the_methods": "HSE06, r²SCAN+rVV10 and rev-vdW-DF2 agree on the sign of the formation energy from the elements, and span 0.26 eV, or 8% of the largest. HSE06, screened hybrid, r²SCAN+rVV10 and rev-vdW-DF2 agree on its charge at mid-gap, though a level lies close to there. From the vacuum, the 4 functionals' (+1/0) levels span 0.11 eV, or 5% of HSE06's gap. From the vacuum, the 4 functionals' (0/-1) levels span 0.10 eV, or 5% of HSE06's gap. From the vacuum, the 4 functionals' (-1/-2) levels span 0.12 eV, or 5% of HSE06's gap.", "states": [{"charge": 1, "method": "HSE06", "net_spin_μB": 2, "structure": "One Al lies on a site of Mo, with 6 S at 2.38 (×2) and 2.43 (×4) Å and 6 Mo at 3.20 (×2) and 3.24 (×4) Å.", "largest_moments_μB": ["Mo 0.43", "Mo 0.43", "Mo 0.37", "Mo 0.37", "Al 0.06"], "Bader_charges_e": ["Al +2.35"], "one_electron_levels_in_the_gap_eV": {"HSE06": ["0.05: up, filled, 67% on Mo, 31% on S", "0.70: up, empty, 64% on Mo, 33% on S", "1.96: up, empty, 77% on Mo, 23% on S", "0.74: down, empty, 63% on Mo, 34% on S", "1.00: down, empty, 65% on Mo, 32% on S", "1.26: down, empty, 66% on Mo, 30% on S"], "r²SCAN+rVV10 with spin–orbit coupling": ["0.07: filled", "0.28: empty", "0.32: empty", "0.54: empty", "0.74: empty", "1.51: empty"]}, "charge_correction_eV": 0.72, "nearest_atoms": ["Al 0.00 0.00 0.00", "S 1.57 -0.91 -1.54", "S 1.57 -0.91 1.53", "S -1.64 -0.94 1.52", "S 0.00 1.89 1.52", "S -1.64 -0.94 -1.53", "S 0.00 1.89 -1.53", "Mo 3.20 0.00 0.00", "Mo 1.60 -2.77 0.00", "Mo -3.24 -0.06 0.00", "Mo -1.57 2.84 0.00", "Mo -1.64 -2.80 0.00", "Mo 1.60 2.82 0.00"], "next_states_found": [{"higher_by_eV": {"HSE06": 0.0}, "net_spin_μB": 0, "structure": "One Al lies on a site of Mo, with 6 S at 2.38 (×2) and 2.43 (×4) Å and 6 Mo at 3.20 (×2) and 3.24 (×4) Å. Its moments are opposed (a broken-symmetry state), so this isn't a true gap between multiplets."}]}, {"charge": 0, "method": "HSE06", "net_spin_μB": 3, "structure": "One Al lies on a site of Mo, with 6 S at 2.40 Å and 6 Mo at 3.23 Å.", "largest_moments_μB": ["Mo 0.41", "Mo 0.41", "Mo 0.41", "Mo 0.41", "Mo 0.41", "Mo 0.41", "Al 0.08"], "Bader_charges_e": ["Al +2.36"], "one_electron_levels_in_the_gap_eV": {"HSE06": ["0.14 (×3): up, filled, 66% on Mo, 32% on S", "1.96: up, empty, 76% on Mo, 24% on S", "1.22 (×2): down, empty, 63% on Mo, 34% on S", "1.44: down, empty, 67% on Mo, 29% on S"], "r²SCAN+rVV10 with spin–orbit coupling": ["0.06: filled", "0.15 (×2): filled", "0.69: empty", "0.75: empty", "0.89: empty", "1.53: empty"]}, "nearest_atoms": ["Al 0.00 0.00 0.00", "S 0.00 1.86 1.53", "S 0.00 1.86 -1.53", "S -1.61 -0.93 1.53", "S -1.61 -0.93 -1.52", "S 1.61 -0.93 -1.53", "S 1.61 -0.93 1.53", "Mo -1.59 2.81 0.00", "Mo 1.63 -2.78 0.00", "Mo 3.23 -0.02 0.00", "Mo 1.59 2.81 0.00", "Mo -3.23 -0.02 0.00", "Mo -1.63 -2.78 0.00"], "next_states_found": [{"higher_by_eV": {"HSE06": 0.02}, "net_spin_μB": 1, "structure": "One Al lies on a site of Mo, with 6 S at 2.40 Å and 6 Mo at 3.23 Å. Its moments are opposed (a broken-symmetry state), so this isn't a true gap between multiplets."}]}, {"charge": -1, "method": "HSE06", "net_spin_μB": 2, "structure": "One Al lies on a site of Mo, with 6 S at 2.38 (×4) and 2.44 (×2) Å and 6 Mo at 3.17 (×2), 3.21 (×2) and 3.27 (×2) Å.", "largest_moments_μB": ["Mo 0.44", "Mo 0.44", "Mo 0.36", "Mo 0.36", "Al 0.06"], "Bader_charges_e": ["Al +2.37"], "one_electron_levels_in_the_gap_eV": {"HSE06": ["0.29 (×2): up, filled, 64% on Mo, 34% on S", "0.56: up, filled, 65% on Mo, 32% on S", "2.14: up, empty, 76% on Mo, 23% on S", "0.59: down, filled, 63% on Mo, 34% on S", "1.41: down, empty, 62% on Mo, 35% on S", "1.48: down, empty, 67% on Mo, 30% on S"], "r²SCAN+rVV10 with spin–orbit coupling": ["0.30 (×2): filled", "0.53 (×2): filled", "0.93 (×2): empty"]}, "charge_correction_eV": 0.78, "nearest_atoms": ["Al 0.00 0.00 0.00", "S -0.03 1.82 -1.52", "S 1.56 -0.94 1.53", "S 1.56 -0.94 -1.53", "S -0.03 1.82 1.52", "S -1.66 -0.96 1.52", "S -1.66 -0.96 -1.52", "Mo 3.17 0.02 0.00", "Mo 1.60 2.74 0.00", "Mo 1.61 -2.78 0.00", "Mo -1.60 2.79 0.00", "Mo -3.27 -0.06 0.00", "Mo -1.69 -2.80 0.00"], "next_states_found": [{"higher_by_eV": {"HSE06": 0.01}, "net_spin_μB": 0, "structure": "One Al lies on a site of Mo, with 6 S at 2.38 (×4) and 2.44 (×2) Å and 6 Mo at 3.18 (×2), 3.21 (×2) and 3.27 (×2) Å. Its moments are opposed (a broken-symmetry state), so this isn't a true gap between multiplets."}]}, {"charge": -2, "method": "HSE06", "net_spin_μB": 1, "structure": "One Al lies on a site of Mo, with 6 S at 2.35 (×2) and 2.41 (×4) Å and 6 Mo at 3.18 (×2), 3.23 (×2) and 3.25 (×2) Å.", "largest_moments_μB": ["Mo 0.41", "Mo 0.41"], "Bader_charges_e": ["Al +2.38"], "one_electron_levels_in_the_gap_eV": {"HSE06": ["0.47: up, filled, 62% on Mo, 36% on S", "0.66: up, filled, 63% on Mo, 34% on S", "0.83: up, filled, 65% on Mo, 32% on S", "0.72: down, filled, 62% on Mo, 35% on S", "0.81: down, filled, 64% on Mo, 32% on S", "1.59: down, empty, 65% on Mo, 32% on S"], "r²SCAN+rVV10 with spin–orbit coupling": ["0.44: filled", "0.64: filled", "0.69: filled", "0.79 (×2): filled", "1.08: empty"]}, "charge_correction_eV": 3.11, "nearest_atoms": ["Al 0.00 0.00 0.00", "S 1.55 -0.89 1.53", "S 1.54 -0.89 -1.53", "S -1.64 -0.92 -1.51", "S -0.02 1.88 1.51", "S -0.02 1.88 -1.51", "S -1.63 -0.92 1.52", "Mo 1.56 -2.77 0.00", "Mo 3.18 0.04 0.00", "Mo -1.63 -2.79 0.00", "Mo -1.59 2.84 0.00", "Mo -3.25 -0.04 0.00", "Mo 1.60 2.80 0.00"]}], "lowest_neutral_shapes_of_the_search": [{"method": "r²SCAN+rVV10, roughly, in the small cell", "above_the_lowest_eV": 0.0, "net_spin_μB": 3, "structure": "One Al lies on a site of Mo, with 6 S at 2.41 Å and 6 Mo at 3.24 Å."}, {"method": "r²SCAN+rVV10, roughly, in the small cell", "above_the_lowest_eV": 1.31, "net_spin_μB": 1, "structure": "One Al lies 0.62 Å sideways from a site of Mo, with 6 S at 2.29 (×2), 2.31 (×2) and 2.52 (×2) Å and 3 Mo at 2.73 (×2) and 3.29 Å. Of the host's atoms, these have drawn together: S–S from 3.11 to 2.11 Å."}], "run_times": ["r²SCAN+rVV10 single point in our DFT code (48 atoms): 16 s on 4 vCPUs (AMD EPYC).", "r²SCAN+rVV10 rough relaxations of the search, up to eight in turn, in our DFT code, 17 runs (48 atoms): 47 to 2,584 s each on 4 vCPUs (AMD EPYC, Intel Xeon).", "relaxations with a learned potential, and not DFT (48 atoms): 3 s on one shared H100.", "relaxations with the learned potential PET-MAD, and not DFT (48 atoms): 80 s on 16 vCPUs (AMD EPYC).", "r²SCAN+rVV10 single point in our DFT code, 6 runs (108 atoms): 25 to 80 s each on 16 vCPUs (AMD EPYC).", "r²SCAN+rVV10 relaxation in our DFT code, 8 runs (108 atoms): 57 to 226 s each on 16 vCPUs (AMD EPYC, Intel Xeon).", "HSE06 single point in our DFT code (108 atoms): 13 s on one H200.", "HSE06 relaxation in our DFT code, 6 runs (108 atoms): 98 to 335 s each on 16 vCPUs (AMD EPYC).", "HSE06 relaxation in our DFT code, 4 runs (108 atoms): 14 to 19 s each on one H200.", "HSE06 search for a lower electronic state in our DFT code, 3 runs (108 atoms): 28 to 33 s each on one H200.", "r²SCAN+rVV10 search for a lower electronic state in our DFT code, 6 runs (108 atoms): 181 to 1,531 s each on 16 vCPUs (AMD EPYC, Intel Xeon).", "screened hybrid single point in our DFT code (108 atoms): 22 s on one H200.", "screened hybrid single point with a search for a lower electronic state in our DFT code, 4 runs (108 atoms): 64 to 77 s each on one H200.", "rev-vdW-DF2 single point in our DFT code (108 atoms): 21 s on 16 vCPUs (AMD EPYC).", "rev-vdW-DF2 relaxation with a search for a lower electronic state in our DFT code, 4 runs (108 atoms): 154 to 260 s each on 16 vCPUs (AMD EPYC).", "r²SCAN+rVV10 spin–orbit single point in our DFT code (108 atoms): 10 s on one H200.", "r²SCAN+rVV10 spin–orbit single point with a search for a lower electronic state in our DFT code, 3 runs (108 atoms): 29 to 33 s each on one H200.", "r²SCAN+rVV10 single point in our DFT code (243 atoms): 14 s on one H200.", "r²SCAN+rVV10 relaxation in our DFT code, 3 runs (243 atoms): 17 to 25 s each on one H200.", "r²SCAN+rVV10 spin–orbit single point with a search for a lower electronic state in our DFT code (108 atoms): 34 s on one H100.", "r²SCAN+rVV10 relaxation in our DFT code (243 atoms): 25 s on one H100.", "HSE06 search for a lower electronic state in our DFT code (108 atoms): 33 s on one H100."]}